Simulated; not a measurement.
{"formula": "In4Sb3As", "space_group": "P-43m", "property": "dilute substitutional solute", "of": {"solute": "Al"}, "method": {"name": "r²SCAN+rVV10 supercell, relaxed in a fixed cell and corrected for its strain", "program": "dft", "known_error": "In pure non-magnetic metals, plain r²SCAN missed 22 measured heats of solution by 0.13 eV on average and up to 0.5, 32 changes of volume by 0.6 Å³ and up to 3.8, with transition metals' the worst, and 18 bindings with a vacancy by 0.07 eV and up to 0.2, and all three heats at saturation were 0.3 to 0.7 eV too high; no compound was checked."}, "notes": ["One atom of Al took the place of one of In or As or Sb in a supercell of 48 atoms that repeats every 11.1 Å, and the atoms were relaxed in the fixed cell. Each of three unlike sites was calculated.", "No site between the atoms was calculated. Each relaxation kept its starting symmetry, so a lower form with less would have been missed. Zero-point motion and the entropy of vibrations are left out.", "The values leave out spin–orbit coupling."], "caution": "Some of these results are doubtful; see the notes after them.", "values": {"replaces": "In", "heat_of_solution_from_its_element_eV": -0.51, "chemical_potential_of_the_replaced_atom_for_that_heat_from_its_element_eV": -0.4, "heat_of_solution_at_saturation_eV": 0.39, "change_of_volume_Å3_per_solute_atom": -12.4}, "structure": {"cell": {"a": 6.413}, "sites": [["In", "4e", 0.2413, 0.2413, 0.2413], ["Sb", "3c", 0, 0.5, 0.5], ["As", "1a", 0, 0, 0]], "relaxed_in": "r²SCAN+rVV10", "starting_structure": "an ordered model of a disordered alloy, made by putting other elements into a structure from the Materials Project or the Crystallography Open Database and relaxing it with the learned potential PET-OMat"}, "ground_state": {"method": "r²SCAN+rVV10", "program": "dft", "energy_above_hull_meV_per_atom": 15, "magnetic_order": "none"}, "notes_on_the_results": {"notes": ["Its heat of solution on In is −0.51 eV, counted from fcc Al (space group Fm-3m), so dissolving it gives off heat. That is for the growth of the host that favours the solute most, with a chemical potential, counted from the element at 0 K, of −0.40 eV for In, in equilibrium with elemental Sb and solid InAs from the Materials Project. It would be 1.41 eV on As and 1.56 eV on Sb, in the growth that favours each. So those differences aren't site preferences. In a growth in which the host is poorest in In, the Al prefers the site of In to that of As by 2.32 eV. In a growth in which the host is poorest in As, the Al prefers the site of In to that of As by 1.52 eV. In a growth in which the host is poorest in Sb, the Al prefers the site of In to that of As by 1.52 eV. At saturation the heat on In is 0.39 eV, with chemical potentials, counted from the elements at 0 K, of −0.50 eV for Al and 0.00 eV for In, in equilibrium with solid InSb from the Materials Project and solid InAlAs₂ from Alexandria. That heat depends on how stable solid InAlAs₂ really is, for which only a predicted structure was used. The higher that is, the less dissolves.", "Relaxing moves the nearest atoms: 1 As by 0.13 Å inwards; 3 Sb by 0.14 Å inwards on average. By the cell's stress and the host's bulk modulus, each atom of Al would shrink the crystal by 12.4 Å³, or 37% of a mean atom's volume. No moment was put on the solute.", "Only the neutral solute was calculated. The host's bands only touch or overlap slightly, so the real crystal may have a gap, and a charged solute may then cost less.", "The remaining notes are on the crystal's structure and ground state.", "The ground state's bands, in r²SCAN+rVV10, touch or overlap only slightly, and that functional can close a real gap."]}, "run_times": {"this_property": ["Choice of a supercell: 3 s on 16 vCPUs (AMD EPYC).", "r²SCAN+rVV10 single point, 6 runs: from 30 s (8 atoms, 576 k-points) to 4.0 min (48 atoms, 96 k-points) on 16 vCPUs (AMD EPYC), summing to 11 min.", "r²SCAN+rVV10 relaxation in a fixed cell, 6 runs (48 atoms, 15 k-points): from 44 s to 75 s (both of those: 5 steps) on 16 vCPUs (AMD EPYC), summing to 5.7 min.", "Together these used 4.4 vCPU-hours.", "Its runs, timed or not, include those on the perfect crystal, but not any shared ones behind its elements' energies and its competing phases."]}}